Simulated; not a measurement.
{"formula": "Y2In3", "space_group": "Fdd2", "property": "relaxed structure and formation energy", "method": {"name": "r²SCAN", "program": "dft", "known_error": "On alloys and other crystals with few anions or none in our tests, it missed measured formation enthalpies by 0.05 eV per atom and volumes by 1.5% on average. Its competing phases and elements may have used one too. Put on one zero, their energies agreed within 0.13 meV per atom in nine of ten, but about one magnetic run in fifty ended in another state."}, "notes": ["A learned potential took the relaxation's first steps, and DFT finished it. No distortion of lower symmetry was looked for, except any that an order of spins or orbitals brings, so the crystal may be unstable against one.", "The hull is built from a list of measured and predicted phases of these elements, in the same method. Most of those were relaxed by a learned potential and then loosely by DFT, which in a few left the potential's cell as it was.", "In our tests the cohesive energies of 22 transition metals missed by 0.4 eV per atom on average, and a compound carries its elements' errors in proportion.", "The states at the Fermi level are averaged over about 0.1 eV.", "A label such as In1 counts that element's sites, in the structure's order.", "Our list of phases has no other structure of this formula, so none was compared."], "values": {"formation_energy_eV_per_atom": -0.603, "energy_above_hull_meV_per_atom": 19, "cohesive_energy_eV_per_atom": 3.69, "band_gap_eV": 0.0, "states_at_fermi_level_per_eV_per_atom": 0.67, "unenhanced_sommerfeld_coefficient_mJ_per_K2_per_mol_of_atoms": 1.58, "density_g_per_cm3": 6.63, "volume_Å3_per_atom": 26.17, "magnetic_order": "none", "dimensions_of_bonding": 3, "is_polar": true, "nearest_neighbours_Å": {"In–In": 3.0, "Y–In": 3.2}, "neighbours": {"Y": "9 In at 3.20 to 3.62 Å and 4 Y (2 at 3.83 and 2 at 3.84 Å)", "In1": "4 In (2 at 3.00 and 2 at 3.02 Å) and 6 Y (2 at 3.21, 2 at 3.27 and 2 at 3.62 Å)", "In2": "4 In (1 at 3.00, 1 at 3.02 and 2 at 3.13 Å) and 6 Y at 3.20 to 3.43 Å"}, "lowest_mixture_of_other_formulas": [{"formula": "Y3In5", "space_group": "Pnma", "share_of_atoms": 0.8, "formation_energy_eV_per_atom": -0.621, "structure_is_from": "the Materials Project"}, {"formula": "YIn", "space_group": "Cmcm", "share_of_atoms": 0.2, "formation_energy_eV_per_atom": -0.621, "structure_is_by_analogy": true}], "energy_above_that_mixture_meV_per_atom": 19}, "structure": {"cell": {"a": 10.808, "b": 15.551, "c": 6.229}, "sites": [["Y", "16b", 0.0695, 0.1971, 0], ["In", "8a", 0, 0, 0.1363], ["In", "16b", 0.0651, 0.1152, 0.5104]], "relaxed_in": "r²SCAN", "before_relaxation": {"source": "a calculated one from the Alexandria database", "space_group": "Fdd2", "cell": {"a": 10.855, "b": 15.57, "c": 6.258}, "sites": [["Y", "16b", 0.0662, 0.197, 0], ["In", "8a", 0, 0, 0.1276], ["In", "16b", 0.0637, 0.1133, 0.5116]]}}, "notes_on_the_results": {"notes": ["The formation energy is relative to hcp Y (ferromagnetic in r²SCAN, unlike the real metal; the moments lower it by about 40 meV per atom) and tetragonal In.", "The YIn in the mixture lies 17 meV per atom below a measured form, which is in space group Pm-3m (COD 1539397).", "The relaxed crystal is itself among the listed phases, one from Alexandria.", "No lower state came from starting with parallel or opposed spins."]}, "run_times": {"relaxation_and_ground_state": ["The learned potential PET-MAD, first guess at the structure, which DFT may not use (10 atoms): 9 s on 4 vCPUs (AMD EPYC).", "r²SCAN single point, 6 runs (10 atoms): from 14 s (144 k-points, light settings) to 49 s (144 k-points, spin-polarised, light settings) on 4 vCPUs (AMD EPYC), summing to 3.5 min.", "r²SCAN single point, 5 runs (spin-polarised, light settings): from 15 s (10 atoms, 144 k-points) to 27 s (20 atoms, 72 k-points) on 16 vCPUs (AMD EPYC), summing to 1.8 min.", "r²SCAN relaxation (10 atoms, 144 k-points, 5 steps): 23 s on 16 vCPUs (Intel Xeon).", "r²SCAN single point with band energies (10 atoms, 240 k-points, bands at 160 k-points): 34 s on 16 vCPUs (AMD EPYC).", "Together these used 59 vCPU-minutes."]}}